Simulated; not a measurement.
{"formula": "InB3O6", "space_group": "C2", "property": "Bader charges", "method": {"name": "r²SCAN, with Bader's analysis of the density", "program": "our DFT code", "known_error": "In our tests on over 100 crystals, our DFT code's and VASP's mean charges of an element differed by 0.01 e in the median, and by about 0.3 e at most, in perchlorates, where our DFT code's match a calculation with all the electrons."}, "notes": ["Sites are numbered by element in the order of the structure's list, and are given only where an element's atoms differ by 0.05 e or more.", "A Bader charge is not an oxidation state: in a salt it's usually smaller, and in an alloy it also counts how the atoms share the space.", "Our own script averages the atoms' charges, and gives any maximum of the density on a bond between two like atoms of a non-metal or metalloid to those atoms.", "The remaining notes are on the crystal's structure and ground state.", "The gap in r²SCAN is typically 20 to 30% too narrow, by our tests."], "structure": {"cell": {"a": 6.169, "b": 5.973, "c": 6.522, "beta": 93.1}, "sites": [["In", "2a", 0, 0, 0], ["B", "2b", 0, 0.9042, 0.5], ["B", "4c", 0.2184, 0.2054, 0.7054], ["O", "4c", 0.0514, 0.0472, 0.6829], ["O", "4c", 0.1851, 0.7701, 0.4622], ["O", "4c", 0.2475, 0.7648, 0.0918]], "relaxed_in": "r²SCAN", "starting_structure": "a calculated one, made by putting other elements into a structure from the Materials Project or the Crystallography Open Database and relaxing it with the learned potential PET-OMat"}, "values": {"mean_charges_e": {"In": 2.06, "B": 2.43, "O": -1.56}, "charges_of_unlike_sites_e": {"O1": -1.56, "O2": -1.63, "O3": -1.49}, "mean_basin_volumes_Å3": {"In": 12.9, "B": 1.5, "O": 16.5}}, "ground_state": {"method": "r²SCAN", "program": "our DFT code", "energy_above_hull_meV_per_atom": 43, "magnetic_order": "none"}, "notes_on_the_results": {"notes": ["The basins leave out 3% of the cell, where the density is under 0.001 electrons per bohr³."]}, "run_times": {"this_property": ["Our DFT code, r²SCAN single point with Bader charges (10 atoms, 324 k-points): 28 s on 4 vCPUs (AMD EPYC)."]}}